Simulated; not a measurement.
{"material": "amorphous SiO₂/largely crystalline HfO₂ with an oxide layer of 50% Al and 50% Mg, at 3.6×10¹⁴ cations/cm²", "family": "thinner and thicker dipole layers between amorphous silica and largely crystalline hafnia", "design": {"dopant": "Mg", "codopant": "Al", "share": 50, "cations": 4}, "added_cations_1e14_per_cm2": {"Al": 1.81, "Mg": 1.81}, "method": "Learned potentials made this structure. NEP89 quenched the two films, and PET-MAD relaxed them, and then, with every mass set to 25 u, melted the middle of the stack at 5000 K, held it at 3200 K for 4.5 ps, cooled it to 1400 K in 9 ps and then to 100 K, and relaxed it. r²SCAN at 500 eV (PAW, Γ point, dipole correction) then relaxed it for up to 12 steps, towards 0.12 eV/Å. Atoms tagged 0 stayed where the potentials put them, and those tagged 2 moved as one body. The undoped stacks' and crystalline oxides' values were calculated beforehand in the DFT code, with the same PAW files. A threshold shift is the vacuum step of a blank, which is the same stack with a layer of HfO₂, less this stack's. The blank's layer has as many cations as this one. What HSE06 adds to the blank is taken from a blank with eight. No cell was tested for whether bonds still join the silica to the hafnia.", "check_against_measurements": "At this dose the method failed its check. With La, Al and Y, mean shifts from the blank were 0.165 V off, where predicting no shift gives 0.166, though the three came out in the measured order. From the stack with no layer, which wasn't the check's zero, they were 0.05 V off. The measured values were interpolated or scaled from other doses, and the other elements and quantities are unchecked at this one. Measured with Al alone, in other stacks: +40 mV for each 10¹⁴/cm² (Suarez-Segovia et al., IEEE Electron Device Letters), and +0.12 V for 0.56 nm of its oxide (Zheng et al., IEEE Transactions on Electron Devices, 2022). Measured with Mg alone, in other stacks: −0.2 V (Ritzenthaler et al., ICICDT 2015) and −0.5 V (Sato et al., VLSI Symposium 2008), both at unknown doses.", "limits": "There is no silicon channel, gate metal or fixed charge, and the layer was put at the interface by hand. The potentials have no explicit long-range electrostatics. PET-MAD's energies favour large dipoles more than r²SCAN's do, so it probably exaggerates differences between layers. The slab's free faces can set its gap. The melt's height is fixed by an assumed volume for each oxide, which the added thickness mostly repeats.", "note": "This is one small glass. Its step scatters from glass to glass by 0.6 to 1.2 V, depending on the layer, so only the mean of many is a prediction. A state's shares are as the DFT code divides it among the atoms, and another division would give other shares.", "zero_of_the_shifts": "The blank only adds HfO₂ to HfO₂, which should shift nothing, yet its vacuum step lies 0.21 ± 0.05 V from that of the stack with no layer, for an unknown cause. So the zero of these shifts is unsure by about that much, and those from the blank were mostly more negative than the measured ones. This layer's mean shift is negative from the blank and positive from the stack with no layer, so the calculation doesn't show which way it moves a threshold.", "threshold_shift_of_all_cells_V": {"mean": -0.054, "standard_error": 0.075, "cells": 126, "mean_from_the_stack_with_no_layer": 0.156}, "r2SCAN": {"vacuum_step_hafnia_less_silica_eV": -1.442, "slab_gap_eV": 4.464, "highest_filled_state_shares": {"Si": 0.0, "O": 0.95, "Hf": 0.05, "Mg": 0.0, "Al": 0.0}, "lowest_empty_state_shares": {"Si": 0.0, "O": 0.43, "Hf": 0.55, "Mg": 0.0, "Al": 0.01}, "threshold_shift_V": 0.086, "largest_force_left_eV_per_angstrom": 0.081, "dopants": {"Al": {"effective_coordination_number": 3.93, "oxygen_bond_angstrom": 1.766, "share_of_its_oxygens_on_Si": 0.43, "share_of_its_oxygens_on_Hf": 0.57}, "Mg": {"effective_coordination_number": 4.66, "oxygen_bond_angstrom": 2.039, "share_of_its_oxygens_on_Si": 0.0, "share_of_its_oxygens_on_Hf": 1.0}}, "Si_O_Si_bridges": 43, "oxygens_on_one_Si": 10, "O_O_bonds": 0}, "structure_from_the_learned_potentials": {"cell_angstrom": [10.5, 10.5, 28.0], "elements": "Si Si O O O O Si Si O Si Si Si O O Si O O O O O Si Si Si O Si Si O O Si Si O Si O O O O O Si Si O O O O O O O O O O O Si O Si O O O Si O O O Si O O O O O O O O Si Si O O O O O O O O Hf Hf O Hf Hf O O Hf O O Hf Hf O O O Hf O O O O O O O Hf O O Hf Hf Hf Hf O O Hf Hf O O O Hf Hf O O O O O O Hf O O Hf Hf O O O O Hf O O Hf O O O Hf O Hf O Mg Al Al O Mg O O O O", "tags": "010100010111011111010101011000001110111100011011101101011010000110011010122222112222222112211212121211111112222112212221112122121212211111221111111111111", "positions_angstrom": [[0.085, 1.847, 6.546], [1.109, 8.196, 9.608], [5.733, 1.923, 9.209], [2.782, 2.403, 12.334], [9.48, 2.924, 5.915], [9.494, 8.159, 6.486], [8.336, 3.964, 6.542], [2.508, 8.965, 12.352], [6.788, 7.422, 6.256], [3.321, 3.703, 11.594], [6.787, 2.221, 10.351], [3.09, 1.319, 13.474], [6.843, 3.628, 5.967], [3.76, 7.932, 12.205], [5.13, 7.73, 11.365], [0.431, 6.493, 12.899], [5.587, 6.196, 11.254], [8.693, 7.898, 13.196], [8.656, 5.58, 6.438], [6.332, 8.584, 12.063], [0.212, 9.227, 6.837], [9.889, 2.699, 11.969], [4.4, 2.756, 8.814], [8.369, 2.487, 12.514], [8.275, 7.118, 6.918], [8.871, 7.208, 9.963], [1.586, 8.935, 10.985], [4.267, 8.167, 5.475], [3.259, 9.254, 6.225], [3.869, 7.798, 8.593], [1.657, 8.867, 6.114], [5.261, 3.991, 6.228], [6.961, 1.016, 14.264], [8.459, 6.08, 11.032], [0.23, 7.756, 16.469], [4.216, 2.88, 5.603], [3.128, 10.43, 12.662], [5.598, 0.79, 15.094], [6.033, 4.778, 11.878], [3.607, 3.388, 10.047], [1.594, 2.156, 5.997], [10.28, 0.24, 6.35], [2.362, 7.375, 9.021], [4.824, 8.17, 9.843], [1.644, 8.648, 13.671], [8.092, 7.309, 8.538], [8.211, 1.738, 9.733], [4.653, 4.118, 12.391], [6.679, 3.802, 10.741], [3.715, 9.208, 7.796], [7.47, 1.163, 12.764], [8.545, 8.656, 10.622], [5.203, 6.975, 6.154], [7.009, 4.987, 13.142], [8.313, 3.641, 8.122], [8.339, 10.341, 12.515], [7.934, 8.854, 12.091], [0.012, 2.103, 8.148], [10.472, 7.07, 9.805], [4.516, 6.73, 7.594], [3.172, 1.799, 6.274], [5.078, 5.465, 5.528], [3.427, 1.845, 7.885], [10.222, 4.164, 12.71], [10.069, 3.177, 10.416], [3.462, 0.288, 5.718], [4.916, 3.97, 7.841], [4.464, 1.621, 14.279], [6.328, 1.31, 11.63], [9.313, 2.744, 9.016], [1.153, 5.057, 12.9], [0.502, 9.185, 8.456], [0.177, 1.46, 12.588], [4.336, 4.274, 20.712], [1.859, 2.518, 22.47], [4.668, 6.023, 22.524], [9.918, 2.516, 22.525], [1.859, 6.021, 22.471], [5.152, 9.781, 15.396], [8.785, 5.776, 13.0], [3.225, 9.52, 20.997], [7.108, 9.522, 22.469], [5.813, 7.769, 22.099], [0.562, 4.265, 22.1], [4.336, 0.771, 20.713], [1.808, 7.771, 20.511], [0.561, 7.767, 22.098], [8.48, 0.828, 16.888], [8.296, 2.497, 18.879], [0.564, 0.766, 22.1], [8.476, 9.519, 20.997], [2.628, 3.722, 16.68], [0.322, 6.09, 18.49], [9.588, 0.768, 20.712], [4.383, 2.705, 17.383], [7.058, 7.767, 20.512], [3.327, 0.713, 17.089], [1.859, 9.518, 22.47], [10.277, 2.366, 15.284], [7.11, 6.022, 22.471], [8.171, 4.307, 16.91], [0.564, 9.704, 18.121], [9.318, 5.993, 17.012], [5.668, 2.384, 18.86], [5.883, 1.545, 16.514], [1.583, 7.729, 18.269], [1.549, 4.29, 18.381], [3.224, 6.022, 20.997], [5.811, 0.769, 22.099], [4.667, 9.519, 22.524], [7.106, 2.518, 22.469], [4.262, 9.239, 17.121], [9.43, 9.544, 16.995], [9.919, 6.017, 22.522], [1.808, 4.27, 20.514], [1.938, 1.476, 14.62], [8.475, 2.516, 20.998], [8.475, 6.017, 20.997], [4.665, 2.523, 22.525], [5.792, 9.755, 18.353], [2.949, 2.606, 18.927], [9.367, 6.14, 14.935], [9.586, 4.265, 20.713], [0.231, 4.369, 16.726], [3.225, 2.522, 20.997], [7.058, 0.769, 20.513], [0.528, 2.29, 18.175], [5.81, 4.271, 22.101], [9.333, 2.711, 17.086], [7.056, 4.271, 20.514], [5.383, 7.46, 17.425], [1.808, 0.772, 20.512], [9.586, 7.768, 20.71], [6.99, 7.93, 18.419], [10.103, 9.95, 14.996], [2.966, 9.388, 18.877], [6.946, 0.931, 18.4], [2.86, 5.922, 18.766], [4.337, 7.771, 20.71], [9.918, 9.517, 22.524], [1.886, 0.764, 18.447], [8.235, 7.918, 16.813], [10.497, 7.926, 14.436], [8.004, 6.137, 18.755], [6.849, 4.222, 18.494], [1.303, 3.41, 15.484], [0.25, 0.98, 14.286], [2.915, 7.722, 16.799], [4.106, 6.05, 17.217], [5.199, 4.49, 17.357], [1.765, 4.544, 14.266], [8.31, 9.57, 18.835], [2.166, 4.848, 11.666]]}, "structure_after_r2SCAN": {"cell_angstrom": [10.5, 10.5, 28.0], "elements": "Si Si O O O O Si Si O Si Si Si O O Si O O O O O Si Si Si O Si Si O O Si Si O Si O O O O O Si Si O O O O O O O O O O O Si O Si O O O Si O O O Si O O O O O O O O Si Si O O O O O O O O Hf Hf O Hf Hf O O Hf O O Hf Hf O O O Hf O O O O O O O Hf O O Hf Hf Hf Hf O O Hf Hf O O O Hf Hf O O O O O O Hf O O Hf Hf O O O O Hf O O Hf O O O Hf O Hf O Mg Al Al O Mg O O O O", "tags": "010100010111011111010101011000001110111100011011101101011010000110011010122222112222222112211212121211111112222112212221112122121212211111221111111111111", "positions_angstrom": [[0.085, 1.847, 6.546], [1.113, 8.202, 9.598], [5.733, 1.923, 9.209], [2.728, 2.408, 12.358], [9.48, 2.924, 5.915], [9.494, 8.159, 6.486], [8.336, 3.964, 6.542], [2.55, 8.975, 12.29], [6.788, 7.422, 6.256], [3.294, 3.692, 11.602], [6.781, 2.254, 10.348], [3.131, 1.209, 13.364], [6.843, 3.628, 5.967], [3.737, 7.856, 12.197], [5.118, 7.725, 11.352], [0.406, 6.598, 12.875], [5.58, 6.199, 11.212], [8.69, 8.007, 13.168], [8.656, 5.58, 6.438], [6.319, 8.59, 12.046], [0.212, 9.227, 6.837], [9.861, 2.798, 11.977], [4.4, 2.756, 8.814], [8.346, 2.581, 12.529], [8.275, 7.118, 6.918], [8.864, 7.267, 9.963], [1.6, 8.96, 10.951], [4.267, 8.167, 5.475], [3.259, 9.254, 6.225], [3.869, 7.798, 8.593], [1.657, 8.867, 6.114], [5.261, 3.991, 6.228], [6.973, 1.142, 14.295], [8.433, 6.171, 11.058], [0.153, 7.973, 16.479], [4.216, 2.88, 5.603], [3.323, 10.393, 12.434], [5.576, 0.978, 15.088], [6.017, 4.798, 11.87], [3.605, 3.366, 10.058], [1.594, 2.156, 5.997], [10.28, 0.24, 6.35], [2.362, 7.375, 9.021], [4.815, 8.189, 9.839], [1.634, 8.753, 13.6], [8.092, 7.309, 8.538], [8.21, 1.751, 9.748], [4.631, 4.137, 12.379], [6.679, 3.835, 10.731], [3.715, 9.208, 7.796], [7.45, 1.253, 12.779], [8.54, 8.729, 10.596], [5.203, 6.975, 6.154], [6.99, 5.05, 13.136], [8.313, 3.641, 8.122], [8.285, 10.422, 12.492], [7.907, 8.932, 12.055], [0.012, 2.103, 8.148], [10.464, 7.094, 9.821], [4.516, 6.73, 7.594], [3.172, 1.799, 6.274], [5.078, 5.465, 5.528], [3.427, 1.845, 7.885], [10.192, 4.272, 12.704], [10.044, 3.234, 10.413], [3.462, 0.288, 5.718], [4.916, 3.97, 7.841], [4.47, 1.692, 14.156], [6.307, 1.384, 11.649], [9.313, 2.744, 9.016], [1.128, 5.167, 12.841], [0.502, 9.185, 8.456], [0.151, 1.59, 12.636], [4.242, 4.537, 20.721], [1.766, 2.782, 22.479], [4.575, 6.287, 22.533], [9.825, 2.78, 22.533], [1.766, 6.284, 22.48], [5.142, 9.98, 15.462], [8.75, 5.888, 13.012], [3.132, 9.784, 21.006], [7.015, 9.786, 22.477], [5.72, 8.033, 22.107], [0.468, 4.529, 22.108], [4.242, 1.035, 20.722], [1.714, 8.035, 20.52], [0.467, 8.031, 22.107], [8.442, 1.08, 16.863], [8.239, 2.748, 18.868], [0.471, 1.03, 22.109], [8.383, 9.783, 21.006], [2.573, 4.036, 16.722], [0.235, 6.354, 18.517], [9.495, 1.032, 20.721], [4.333, 2.968, 17.398], [6.965, 8.03, 20.52], [3.265, 0.994, 17.121], [1.766, 9.782, 22.479], [10.547, 2.484, 15.395], [7.016, 6.286, 22.48], [8.139, 4.518, 16.907], [0.488, 9.993, 18.065], [9.226, 6.252, 17.024], [5.608, 2.625, 18.861], [5.813, 1.803, 16.484], [1.497, 8.001, 18.266], [1.476, 4.58, 18.433], [3.131, 6.286, 21.006], [5.717, 1.033, 22.108], [4.574, 9.783, 22.533], [7.012, 2.782, 22.478], [4.183, 9.5, 17.151], [9.355, 9.766, 16.95], [9.825, 6.281, 22.531], [1.715, 4.534, 20.523], [2.034, 0.971, 14.496], [8.382, 2.78, 21.007], [8.382, 6.281, 21.006], [4.572, 2.787, 22.534], [5.719, 10.021, 18.373], [2.887, 2.876, 18.938], [9.342, 6.321, 14.941], [9.492, 4.529, 20.722], [0.154, 4.656, 16.748], [3.132, 2.786, 21.006], [6.964, 1.033, 20.522], [0.453, 2.607, 18.267], [5.717, 4.535, 22.109], [9.307, 2.924, 17.103], [6.962, 4.535, 20.523], [5.286, 7.724, 17.483], [1.715, 1.036, 20.521], [9.493, 8.032, 20.719], [6.911, 8.191, 18.43], [10.012, 10.094, 14.964], [2.868, 9.662, 18.887], [6.885, 1.182, 18.389], [2.785, 6.196, 18.783], [4.243, 8.035, 20.719], [9.825, 9.781, 22.532], [1.806, 1.044, 18.454], [8.142, 8.151, 16.81], [10.476, 8.091, 14.406], [7.911, 6.384, 18.758], [6.803, 4.473, 18.49], [1.232, 3.836, 15.576], [0.327, 1.074, 14.308], [2.83, 7.986, 16.813], [4.038, 6.302, 17.22], [5.151, 4.75, 17.367], [1.764, 4.725, 14.229], [8.24, 9.828, 18.823], [2.139, 4.85, 11.633]]}, "run_times": ["melt and quench of 2 cells with the learned potential PET-MAD, 64 runs (153 atoms): 1,910 to 5,342 s each on 4 vCPUs (AMD EPYC, Intel Xeon).", "r²SCAN relaxation, 128 runs (153 atoms): 105 to 599 s each on 16 vCPUs (AMD EPYC, Intel Xeon).", "HSE06 single point, 3 runs (153 atoms): 315 to 392 s each on 16 vCPUs (AMD EPYC)."]}